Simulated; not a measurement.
{"formula": "MgPtAuIn", "space_group": "F-43m", "property": "plasma frequency and Fermi velocity", "method": {"name": "r²SCAN", "program": "The DFT code and BoltzTraP2 26.3.1", "known_error": "In our tests on 28 metals, its plasma frequencies missed the measured ones by 13% in the median and were mostly too high, most of all in the magnets Fe and FeSn, at 1.7 and 2.6 times the measured."}, "notes": ["BoltzTraP2 interpolated the bands from 104 irreducible k-points. The sums over the Fermi surface are at 300 K, without spin–orbit coupling. The plasma frequency is Drude's, unscreened. All electrons are taken to have one mean free path λ, which isn't calculated. Correlations that make electrons heavier are left out."], "structure": {"cell": {"a": 6.547}, "sites": [["Mg", "4a", 0, 0, 0], ["Pt", "4c", 0.25, 0.25, 0.25], ["Au", "4d", 0.75, 0.75, 0.75], ["In", "4b", 0.5, 0.5, 0.5]], "relaxed_in": "r²SCAN", "starting_structure": "a calculated one from the Alexandria database"}, "values": {"plasma_frequency_eV": 8.03, "rms_fermi_velocity_1e5_m_per_s": 12.5, "resistivity_times_mean_free_path_1e-16_ohm_m2": 9.57}, "ground_state": {"method": "r²SCAN", "program": "dft", "energy_above_hull_meV_per_atom": 75, "magnetic_order": "none"}, "notes_on_the_results": {"notes": ["On their own k-mesh, these sums have 0.28 states per eV and atom at the Fermi level."]}, "run_times": {"this_property": ["r²SCAN single point with band energies, 3 runs (4 atoms, 9×9×9 k-mesh): from 8 s (bands at 45 k-points) to 21 s (bands at 320 k-points) on 4 vCPUs (AMD EPYC), summing to 38 s.", "BoltzTraP2, band interpolation and Boltzmann transport, 2 runs (4 atoms, 4 bands): 8 s (45 irreducible k-points) and 8 s (104 irreducible k-points) on 4 vCPUs (Intel Xeon).", "Together these used 3.6 vCPU-minutes."]}}